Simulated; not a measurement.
{"formula": "Li2Se", "space_group": "Fm-3m", "property": "large polarons", "method": {"name": "r²SCAN, by Fröhlich's model and Feynman's solution of it, from the band masses, the Born charges and the vibrations at Γ", "program": "dft", "known_error": "In our tests on six simple semiconductors and halides, the electrons' coupling lay within 20% of the value that follows from measurements in five (listed by Devreese, arXiv:cond-mat/0004497) and was half of it in CuCl (whose measured phonon we took from memory), and holes, edges of d or f bands and compounds of Pb, Bi or Po weren't tested."}, "notes": ["Spin–orbit coupling is left out. Where an edge is made of the levels of Se, other than s levels, it can change that carrier's mass severalfold, and the other values change with the mass.", "Masses are in electron masses, at the polar phonons' energy from each band edge, and α is the Fröhlich coupling. The model leaves out short-range forces, which can trap a carrier whatever its α.", "The remaining notes are on the crystal's structure and ground state.", "The gap in r²SCAN is typically 20 to 30% too narrow, by our tests."], "caution": "The crystal's structure or ground state is in some doubt; see the notes after the results.", "structure": {"cell": {"a": 5.985}, "sites": [["Li", "8c", 0.25, 0.25, 0.25], ["Se", "4a", 0, 0, 0]], "relaxed_in": "r²SCAN", "starting_structure": "a measured one from the Crystallography Open Database"}, "values": {"electron_frohlich_coupling": 1.22, "electron_polaron_binding_meV": 60, "electron_polaron_mass_m_e": 0.47, "hole_frohlich_coupling": 2.07, "hole_polaron_binding_meV": 102, "hole_polaron_mass_m_e": 1.7, "mean_longitudinal_polar_phonon_meV": 48}, "ground_state": {"method": "r²SCAN", "program": "dft", "energy_above_hull_meV_per_atom": 0, "magnetic_order": "none"}, "notes_on_the_results": {"notes": ["ε∞ is 4.01 and ε₀ is 7.58, and 1/ε∞ − 1/ε₀, as a mean over directions, is 0.118. The longitudinal polar modes that screen most lie at about 48 meV.", "Electrons, at X: the conductivity mass is 0.37, and α uses ⟨√m⟩² = 0.38. Summed over the polar modes, α is 1.22, and with a mean phonon of 48 meV the length √(ħ/2mω) is 14.4 Å. The polaron is bound by 59.9 meV, and its mass is 0.47.", "Holes, at Γ: the conductivity mass is 1.1, and α uses ⟨√m⟩² = 1.1, over 3 bands. Summed over the polar modes, α is 2.07, and with a mean phonon of 48 meV the length √(ħ/2mω) is 8.5 Å. The polaron is bound by 102 meV, and its mass is 1.7. With the band's anisotropy, the coupling is taken to add to the polaron's mass as α = 2.30 would in a round band. The bands' mixing, which is left out, would make the polaron heavier. By direction and band, the masses run from about 0.26 to 4.7 or more, so one mass stands for them only roughly.", "The remaining notes are on the crystal's structure and ground state.", "Learned potentials relaxed some other structures of this formula and put them higher, and DFT didn't calculate them, so one may still be lower."]}, "run_times": {"this_property": ["r²SCAN DFPT Γ-point phonons, permittivity and Born charges with their ground state (3 atoms, 6×6×6 k-mesh, further k-points of its own for the field's response): 11 s on 4 vCPUs (AMD EPYC).", "r²SCAN single point with band energies, 3 runs (3 atoms, 6×6×6 k-mesh): from 4 s (bands at 56 k-points) to 4 s (bands at 4 k-points) on 4 vCPUs (AMD EPYC), summing to 12 s.", "Together these used 92 vCPU-seconds."]}}